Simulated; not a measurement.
{"formula": "LiZnPS4", "space_group": "I-4", "property": "band gap under pressure", "method": {"name": "r²SCAN, from cells of slightly less and more volume with the shape and atoms relaxed, at 0 K", "program": "dft", "known_error": "In our tests of r²SCAN on nine mostly stiff crystals without moments, the gap's dE/d ln V was on average 1.0 eV from the measured one and its dE/dP 7 meV per GPa, though a soft crystal's error per GPa can be many times that."}, "notes": ["The remaining notes are on the crystal's structure and ground state.", "The gap in r²SCAN is typically 20 to 30% too narrow, by our tests."], "caution": "Some of these results are doubtful; see the notes after them.", "values": {"gap_slope_with_pressure_meV_per_GPa": -43.1, "gap_slope_with_log_volume_eV": 1.44, "least_direct_gap_slope_with_log_volume_eV": null, "hydrostatic_bulk_modulus_GPa": 33.4}, "structure": {"cell": {"a": 5.772, "c": 8.973}, "sites": [["Li", "2a", 0, 0, 0], ["Zn", "2b", 0, 0, 0.5], ["P", "2c", 0, 0.5, 0.25], ["S", "8g", 0.2095, 0.2764, 0.3659]], "relaxed_in": "r²SCAN", "starting_structure": "a measured one from the Crystallography Open Database"}, "ground_state": {"method": "r²SCAN", "program": "dft", "energy_above_hull_meV_per_atom": 0, "band_gap_eV": 3.08, "magnetic_order": "none"}, "notes_on_the_results": {"notes": ["With 2% less and more volume (steps of 0.02 in ln V), and the shape and atoms relaxed, the pressure changes by +0.69 and −0.64 GPa, which is a bulk modulus of 33.4 GPa. Each 1% of volume changes a by 0.40% and c by 0.20%.", "The r²SCAN gap changes by −30 meV when squeezed and by +28 meV when stretched, so dE/d ln V is 1.44 eV and dE/dP is −43.1 meV per GPa.", "The least direct gap changes by −17 meV when squeezed and by −8 meV when stretched. Those make no single slope. The squeezed side alone gives a dE/d ln V of 0.87 eV and the stretched side −0.40, and neither counts as a result."]}, "run_times": {"this_property": ["r²SCAN relaxation in a fixed cell, 4 runs (7 atoms, 245 k-points): from 6 s (1 step) to 10 s (4 steps) on 16 vCPUs (AMD EPYC), summing to 31 s.", "r²SCAN relaxation in a fixed cell (7 atoms, 245 k-points, 1 step): 14 s on 4 vCPUs (AMD EPYC).", "r²SCAN single point with band energies, 3 runs (7 atoms, 4×4×4 k-mesh, bands at 46 k-points): 10 to 11 s each on 4 vCPUs (AMD EPYC), summing to 31 s.", "Together these used 11 vCPU-minutes."]}}